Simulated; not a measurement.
{"formula": "Na3Ce2AgSe6", "space_group": "C2/m", "property": "spin–orbit splittings at the band edges", "method": {"name": "r²SCAN with spin–orbit coupling", "program": "dft", "known_error": "In our tests on 11 semiconductors with no atom heavier than tellurium, r²SCAN's split-off energies were typically 5% under the measured ones (in Carrier and Wei, arXiv:cond-mat/0403409), while its gaps are usually too narrow, and its spin splittings have had only one test against measurement (Sakano et al., arXiv:1205.3005)."}, "notes": ["The bands, and so the gap, were made self-consistent with spin–orbit coupling, with no atom moved.", "The crystal has an inversion, which with time reversal keeps every level twofold, so no band's spins are split.", "Coordinates of k are in the reciprocal axes of the conventional cell.", "The remaining notes are on the crystal's structure and ground state.", "r²SCAN leaves the 4f electron of trivalent Ce at the Fermi level, which can make an insulator a metal. A partly filled 4f shell has several states in r²SCAN, and a calculation can end in one that is up to 0.1 eV per atom above the lowest.", "r²SCAN+rVV10 puts Cu's and Ag's filled d levels too high, so such a compound's gap is typically 0.6 to 1.1 eV too narrow, and can close."], "caution": "The crystal's structure or ground state is in some doubt; see the notes after the results.", "values": {"r²SCAN_gap_without_the_coupling_eV": 0.77, "r²SCAN_gap_with_the_coupling_eV": 0.7, "valence_top_at": "zone-boundary point k = (0, 1, 0)", "conduction_bottom_at": "near k = (0, 0.17, 0.5)", "valence_spin_splitting_meV": 0, "valence_spin_splitting_coefficient_α_eV_Å": 0, "conduction_spin_splitting_meV": 0, "conduction_spin_splitting_coefficient_α_eV_Å": 0}, "structure": {"cell": {"a": 7.162, "b": 12.384, "c": 7.244, "beta": 109.2}, "sites": [["Na", "2a", 0, 0, 0], ["Na", "4g", 0, 0.3386, 0], ["Ag", "2d", 0, 0.5, 0.5], ["Ce", "4h", 0, 0.1673, 0.5], ["Se", "4i", 0.236, 0, 0.7351], ["Se", "8j", 0.2497, 0.3291, 0.7352]], "relaxed_in": "r²SCAN+rVV10", "starting_structure": "a calculated one from the Alexandria database"}, "ground_state": {"method": "r²SCAN+rVV10", "program": "dft", "energy_above_hull_meV_per_atom": 25, "magnetic_order": "none"}, "notes_on_the_results": {"notes": ["Without the coupling, neither edge is a threefold level that lies clear of the other bands, so no split-off energy is given.", "The remaining notes are on the crystal's structure and ground state.", "Its Ce comes out tetravalent, with no moment, which is doubtful in a compound without N, O, F or Cl: in our tests Ce was trivalent in all 30 such compounds that had a gap and a measured structure, though most of their formulas ask for that. So the real crystal, if it exists, may have moments on Ce, and then a narrower gap or none, whatever the method's usual error."]}, "run_times": {"this_property": ["r²SCAN single point, 2 runs (12 atoms): 25 s (32 k-points) and 45 s (135 k-points) on 4 vCPUs (Intel Xeon).", "r²SCAN single point with band energies, 2 runs (12 atoms, 84 k-points): 21 s (bands at 55 k-points) and 30 s (bands at 152 k-points) on 16 vCPUs (Intel Xeon).", "r²SCAN+SOC single point with band energies (12 atoms, 60 k-points, with a search for the band edges over many further k-points): 41 s on 16 vCPUs (Intel Xeon).", "Together these used 29 vCPU-minutes."]}}